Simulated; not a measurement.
{"formula": "Pa2O4Te", "space_group": "R-3m", "property": "electric field gradients and quadrupole couplings", "method": {"name": "r²SCAN", "program": "dft", "known_error": "In our tests on 74 crystals, 83 quadrupole couplings of various elements lay typically 10% from the measured ones, and within 25% four times in five, though small ones can be far off."}, "notes": ["The gradients are for atoms at rest. Vzz is the tensor's principal value of largest size. A coupling is the size of eQVzz/h, for the isotope's tabulated quadrupole moment Q (Stone, IAEA, INDC(NDS)-0833, 2021). A site's number counts its element's sites in the structure's order.", "Spin–orbit coupling is left out, which can move the gradients at and beside Pa and Te. In our tests it moved some heavy elements' by next to nothing, and Bi's in Bi₂Se₃ by over half.", "The remaining notes are on the crystal's structure and ground state.", "Few compounds of Pa have been made, so a missing competing phase is likelier than usual.", "Where empty 5f levels set the gap, that in r²SCAN can be far narrower than a hybrid functional's, and we haven't tested it against measurement."], "structure": {"cell": {"a": 3.89, "c": 24.556}, "sites": [["Pa", "6c", 0, 0, 0.23], ["O", "6c", 0, 0, 0.1404], ["O", "6c", 0, 0, 0.4289], ["Te", "3a", 0, 0, 0]], "relaxed_in": "r²SCAN", "starting_structure": "a calculated one from the Alexandria database"}, "values": {"sites": {"Pa": {"Vzz_1e21_V_per_m2": null}, "O1": {"Vzz_1e21_V_per_m2": 1.34, "asymmetry": 0.0, "Vzz_axis": "along c (towards a neighbouring Pa)", "isotope": "17O", "quadrupole_coupling_size_MHz": 0.827, "highest_NQR_line_MHz": 0.248}, "O2": {"Vzz_1e21_V_per_m2": -1.04, "asymmetry": 0.0, "Vzz_axis": "along c", "isotope": "17O", "quadrupole_coupling_size_MHz": 0.645, "highest_NQR_line_MHz": 0.193}, "Te": {"Vzz_1e21_V_per_m2": 5.52, "asymmetry": 0.0}}}, "ground_state": {"method": "r²SCAN", "program": "dft", "energy_above_hull_meV_per_atom": 0, "magnetic_order": "none"}, "notes_on_the_results": {"notes": ["In 10²¹ V/m², Vzz comes out as +44.7 (asymmetry 0.00) at Pa. That isn't given as a value, since the f shell may be partly filled, and this calculation can't be relied on for which of its orbitals are filled.", "By Löwdin's projections, O1's p orbital along the axis of Vzz holds 1.56 electrons, and the two across it 1.60 each on average; O2's p orbital along the axis of Vzz holds 1.62 electrons, and the two across it 1.56 each on average. These counts move charge from anions to cations, so they compare only between sites with like neighbours, and to about 0.03 electron. In our tests an imbalance of under 0.2 electron followed the gradient poorly.", "The remaining notes are on the crystal's structure and ground state.", "Spin–orbit coupling takes the ground state's density of states at the Fermi level from 0.00 to 0.64 per eV per atom."]}, "run_times": {"this_property": ["r²SCAN single point with electric field gradients (7 atoms, 4,624 k-points): 44 s on 16 vCPUs (Intel Xeon).", "r²SCAN single point with electric field gradients (7 atoms, 2,048 k-points): 53 s on 4 vCPUs (Intel Xeon).", "r²SCAN single point (7 atoms, 968 k-points): 30 s on 4 vCPUs (Intel Xeon).", "Together these used 17 vCPU-minutes."]}}